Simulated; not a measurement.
{"formula": "Pb4LaSb3O13", "space_group": "R3m", "property": "refractive index and optical absorption", "method": {"name": "r²SCAN by independent particles, moved to HSE06's gap, without excitons, local fields, phonons or spin–orbit coupling", "program": "dft", "known_error": "In our tests on 54 crystals with direct gaps over 1.2 eV, it missed the refractive index measured below the gap by 3% on average, while Abbe numbers were about a quarter too high, and absorption near the edge was often only half the measured."}, "notes": ["If p, d or f levels of Pb and Sb form a band edge, spin–orbit coupling mixes them, which can brighten a weak or forbidden transition, though not one that parity forbids, and can shrink the spread between polarisations. r²SCAN misplaces the f levels of La, so the transitions from or to them are unreliable.", "The onsets share the error of HSE06's gap. In our tests on 31 oxides and halides of Zn, Cd, Ga, In, Ge, Sn or Sb, HSE06's gap was nearly always narrower than the measured one, by 0.55 eV on average.", "The remaining notes are on the crystal's structure and ground state.", "The gap in r²SCAN is typically 20 to 30% too narrow, by our tests.", "With spin–orbit coupling a gap in r²SCAN is usually too narrow, so it needn't be nearer the real one than the gap without."], "caution": "Some of these results are doubtful; see the notes after them.", "values": {"refractive_index_at_long_wavelengths": 2.18, "electronic_permittivity": 4.74, "refractive_index_at_589_nm": 2.26, "birefringence_at_long_wavelengths": 0.008, "birefringence_at_589_nm": 0.004, "abbe_number": 17, "onset_of_direct_absorption_at_1_per_μm_eV": 2.88, "onset_above_band_gap_eV": 0.33, "onset_of_direct_absorption_at_10_per_μm_eV": 3.87, "direct_absorption_at_589_nm_per_μm": 0, "efficiency_of_an_ideal_solar_cell_0.5_μm_thick_by_direct_absorption_percent": 5.1}, "structure": {"cell": {"a": 7.625, "c": 18.889}, "sites": [["Pb", "3a", 0, 0, 0], ["Pb", "9b", 0.1633, 0.8367, 0.8287], ["La", "3a", 0, 0, 0.4972], ["Sb", "9b", 0.1674, 0.8326, 0.3325], ["O", "3a", 0, 0, 0.8797], ["O", "9b", 0.1312, 0.8688, 0.6751], ["O", "9b", 0.1619, 0.8381, 0.4372], ["O", "9b", 0.1801, 0.8199, 0.2302], ["O", "9b", 0.2036, 0.7964, 0.9948]], "relaxed_in": "r²SCAN", "starting_structure": "a guess, made by putting other elements into another crystal's structure, and relaxing or resizing it with learned potentials"}, "ground_state": {"method": "r²SCAN", "program": "dft", "energy_above_hull_meV_per_atom": 3, "magnetic_order": "none"}, "notes_on_the_results": {"notes": ["Every transition is moved up by 0.67 eV, which makes the least direct gap 2.78 eV, as in HSE06. The band gap in HSE06 is 2.56 eV, and without phonons nothing is absorbed between the two.", "The transition across r²SCAN's least direct gap, at Γ, is weak: its Kane energy 2|p|²/m is 0.65 eV, as a mean over polarisations (0.97 across c and 0.00 along c). That is summed over the 2 transitions within about 0.03 eV of the lowest. The first transition at that point whose mean Kane energy is 1 eV or more lies 0.62 eV higher.", "Some polarisation reaches 1 per μm at 2.83 eV, and at 3.26 eV all of them do, a spread of 0.44 eV. By axis, it is first reached at 2.83 eV across c and 3.26 eV along c.", "Up to 10 eV, the mean ε₂, smoothed by 0.1 eV, has peaks of 5.4 at 6.1 eV, 5.2 at 7.7 eV and 5.3 at 8.8 eV.", "Sunlight (AM1.5G) offers 5.6 mA/cm² above the band gap of 2.56 eV, of which a film 500 nm thick on a mirror, with no reflection at its front, absorbs 2.5 by direct transitions. With only the radiative loss of a perfect absorber with that gap, a film's efficiency would be 5.1%.", "Spin–orbit coupling, which is left out, narrows the least direct gap by 0.12 eV, and may move the onsets by as much. The Abbe number would be lower, with the edge so near to blue light."]}, "run_times": {"this_property": ["HSE06 single point with band energies (21 atoms, 3×3×3 k-mesh, bands at 4 k-points): 59 s on 16 vCPUs (Intel Xeon).", "r²SCAN single point with independent-particle optics (21 atoms, 4×4×4 k-mesh, 174 bands, k·p interpolation between the k-points): 1.8 min on 4 vCPUs (Intel Xeon).", "r²SCAN single point with independent-particle optics (21 atoms, 4×4×4 k-mesh, 1 k-point for the optics, 43 empty bands): 45 s on 4 vCPUs (Intel Xeon).", "Together these used 26 vCPU-minutes."]}}